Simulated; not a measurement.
{"material": "amorphous SiO₂/largely crystalline HfO₂ with an oxide layer of 50% Ce and 50% Dy", "family": "dipole layers between amorphous silica and largely crystalline hafnia", "design": {"dopant": "Ce", "codopant": "Dy", "share": 50}, "added_cations_1e14_per_cm2": {"Ce": 3.63, "Dy": 3.63}, "method": "Learned potentials made this structure. NEP89 quenched the two films, and PET-MAD relaxed them, and then, with every mass set to 25 u, melted the middle of the stack at 5000 K, held it at 3200 K for 4.5 ps, cooled it to 1400 K in 9 ps and then to 100 K, and relaxed it. r²SCAN in our DFT code at 500 eV (PAW, Γ point, dipole correction) then relaxed it for up to 12 steps, towards 0.12 eV/Å. Atoms tagged 0 stayed where the potentials put them, and those tagged 2 moved as one body. The undoped stacks' and crystalline oxides' values were calculated beforehand in our DFT code, with the same PAW files. A threshold shift is the vacuum step of a blank, which is the same stack with a layer of HfO₂, less this stack's. The learned potential is poor for open 4f shells, so it melted Y in place of Dy, and only the DFT relaxation tells the two apart. There Dy is trivalent, with its 4f electrons held in the core, so their levels are left out of the gap.", "check_against_measurements": "This method missed its check: for six elements, differences between mean shifts were 0.32 V off, where 0.25 was allowed and predicting no change gives 0.44. That supports a large change's direction, and not its size. The other quantities are unchecked. No measured shift was compared for Ce. Measured with Dy alone, in other stacks: about −0.25 V from a 1 nm cap, of which an unknown share reached the interface (Van Elshocht et al., Journal of Vacuum Science and Technology B 27, 209, 2009).", "limits": "There is no silicon channel, gate metal or fixed charge, and the layer was put at the interface by hand. The potentials have no explicit long-range electrostatics. PET-MAD's energies favour large dipoles more than r²SCAN's do, so it probably exaggerates differences between layers. The slab's free faces can set its gap. The melt's height is fixed by an assumed volume for each oxide, which the added thickness mostly repeats.", "note": "This is one small glass. Its step scatters from glass to glass by 0.6 to 1.2 V, depending on the layer, so only the mean of many is a prediction. A state's shares are as our DFT code divides it among the atoms, and another division would give other shares.", "caution": "Some of these results are doubtful; see the notes after them.", "zero_of_the_shifts": "The blank only adds HfO₂ to HfO₂, which should shift nothing, yet its vacuum step lies 0.26 ± 0.05 V from that of the stack with no layer, for an unknown cause. So the zero of these shifts is unsure by about that much, and those from the blank were mostly more negative than the measured ones.", "threshold_shift_of_all_cells_V": {"mean": -0.493, "standard_error": 0.064, "cells": 121, "mean_from_the_stack_with_no_layer": -0.224}, "r2SCAN": {"vacuum_step_hafnia_less_silica_eV": -0.336, "slab_gap_eV": 1.288, "highest_filled_state_shares": {"O": 0.96, "Si": 0.0, "Hf": 0.04, "Ce": 0.0, "Dy": 0.0}, "lowest_empty_state_shares": {"O": 0.04, "Si": 0.0, "Hf": 0.0, "Ce": 0.96, "Dy": 0.0}, "threshold_shift_V": -1.157, "largest_force_left_eV_per_angstrom": 0.099, "dopants": {"Ce": {"effective_coordination_number": 4.59, "oxygen_bond_angstrom": 2.195, "share_of_its_oxygens_on_Si": 0.37, "share_of_its_oxygens_on_Hf": 0.53}, "Dy": {"effective_coordination_number": 5.67, "oxygen_bond_angstrom": 2.277, "share_of_its_oxygens_on_Si": 0.2, "share_of_its_oxygens_on_Hf": 0.65}}, "Si_O_Si_bridges": 43, "oxygens_on_one_Si": 10, "O_O_bonds": 0}, "HSE06_on_that_structure": {"vacuum_step_hafnia_less_silica_eV": -0.396, "slab_gap_eV": 2.829}, "structure_from_the_learned_potentials": {"cell_angstrom": [10.5, 10.5, 30.0], "elements": "O Si Si O O Si Si O O Si O O Si O O O O O Si O O O O O O O O O Si O O Si O O O Si Si O O O Si O O O Si O O Si O O Si Si Si O Si O O O O Si O O Si Si Si O Si Si O O O O Hf Hf O Hf Hf O O O Hf Hf O O O O O O O O O O Hf O O O Hf Hf Hf O O O O O O Hf O Hf O O O O O O O O O Hf Hf Hf O O O Hf O O O Hf O O Hf Hf Hf O O Hf O O Hf O O Hf O Hf O O O O O O Ce Ce Dy O Dy Dy Ce O Dy O O O Ce O O O", "tags": "1000101111101001001100001010101011101111000010000101110001101010001001101211121122121222121222211212211122211212112222212111111212112122221111221111111111111111111111", "positions_angstrom": [[10.251, 9.955, 10.655], [2.773, 7.508, 6.345], [5.548, 6.995, 7.149], [3.584, 1.217, 8.09], [2.736, 6.058, 13.008], [3.217, 6.475, 8.855], [10.371, 6.613, 10.261], [4.395, 3.157, 12.373], [4.624, 10.218, 9.972], [6.068, 9.948, 10.704], [9.12, 2.879, 14.531], [2.497, 7.604, 7.944], [2.866, 2.713, 11.891], [8.548, 8.969, 6.187], [0.393, 4.509, 6.923], [0.266, 8.462, 12.916], [6.854, 7.806, 7.661], [10.115, 5.268, 9.286], [3.996, 1.164, 9.646], [5.423, 5.692, 12.75], [9.142, 8.653, 8.757], [6.147, 5.694, 6.387], [2.276, 0.732, 5.957], [8.913, 0.657, 7.724], [0.685, 5.94, 11.479], [10.33, 0.14, 5.579], [2.118, 2.318, 13.265], [8.212, 4.478, 7.63], [1.609, 1.353, 14.556], [4.796, 1.503, 5.807], [9.131, 0.966, 16.289], [2.027, 4.667, 6.877], [3.128, 6.507, 10.489], [0.159, 0.711, 14.062], [5.176, 2.18, 10.024], [0.05, 9.358, 9.177], [6.244, 3.277, 9.6], [2.857, 1.537, 10.762], [6.117, 0.218, 12.177], [9.613, 7.672, 20.539], [6.69, 4.342, 7.088], [7.545, 0.778, 5.463], [4.416, 7.71, 6.192], [2.776, 3.269, 6.467], [7.12, 9.952, 13.267], [5.593, 3.934, 8.23], [2.401, 5.958, 5.909], [9.656, 5.201, 7.739], [9.346, 6.672, 7.128], [7.867, 0.58, 14.159], [8.824, 0.057, 6.192], [5.704, 4.199, 12.306], [9.686, 8.791, 11.796], [0.743, 7.847, 9.622], [1.202, 10.078, 6.285], [2.55, 5.073, 8.365], [4.798, 6.534, 8.509], [9.184, 7.396, 11.037], [6.327, 4.308, 10.82], [6.364, 1.635, 6.22], [7.749, 2.595, 9.486], [6.475, 1.238, 7.803], [9.248, 1.289, 14.688], [3.366, 1.736, 6.574], [7.773, 1.135, 8.786], [0.888, 9.844, 7.875], [2.238, 5.6, 11.564], [8.456, 7.984, 7.453], [6.737, 3.186, 5.975], [2.33, 4.04, 11.183], [7.346, 10.489, 9.844], [1.851, 8.677, 5.691], [4.644, 5.178, 16.528], [4.64, 2.232, 24.111], [6.184, 8.857, 14.005], [4.729, 1.569, 20.444], [1.899, 4.077, 19.28], [2.889, 1.084, 24.535], [3.126, 0.19, 20.804], [3.368, 9.194, 17.741], [2.887, 10.15, 23.008], [6.392, 10.148, 23.006], [0.176, 10.432, 18.275], [4.64, 3.485, 22.529], [6.418, 2.688, 20.301], [6.392, 8.775, 24.476], [9.89, 8.774, 24.487], [8.151, 8.737, 22.524], [2.622, 5.322, 20.842], [2.887, 6.336, 24.536], [6.24, 0.093, 20.948], [4.64, 0.76, 22.72], [9.887, 4.894, 23.012], [8.139, 6.013, 22.716], [6.391, 1.083, 24.534], [0.48, 3.96, 17.741], [8.202, 6.132, 20.315], [4.639, 7.483, 24.108], [7.666, 4.168, 15.075], [1.131, 8.737, 22.524], [8.142, 3.487, 22.527], [1.297, 2.045, 19.3], [5.991, 8.377, 11.014], [8.734, 2.287, 18.539], [1.139, 0.764, 22.719], [2.886, 4.896, 23.014], [4.638, 6.01, 22.721], [1.293, 0.073, 19.98], [5.796, 5.378, 18.168], [6.391, 3.525, 24.482], [6.206, 8.935, 17.171], [8.142, 0.764, 22.716], [9.959, 10.428, 20.825], [3.808, 3.695, 15.49], [1.138, 3.486, 22.532], [2.885, 8.776, 24.476], [6.389, 6.335, 24.535], [8.142, 2.23, 24.109], [6.389, 4.897, 23.011], [4.682, 5.275, 19.832], [4.64, 8.735, 22.524], [7.333, 7.755, 19.399], [3.198, 5.093, 18.089], [0.028, 1.909, 17.579], [8.609, 5.519, 18.512], [6.407, 5.336, 20.895], [10.011, 5.216, 20.939], [8.141, 7.483, 24.107], [4.155, 7.195, 19.47], [9.885, 3.523, 24.486], [9.261, 9.012, 19.042], [0.932, 6.893, 20.78], [1.136, 7.484, 24.108], [6.322, 5.691, 15.531], [9.886, 6.331, 24.536], [9.89, 10.145, 23.009], [9.889, 1.08, 24.537], [1.137, 6.011, 22.72], [2.66, 7.392, 17.995], [3.782, 3.289, 19.78], [6.534, 2.978, 16.177], [10.245, 5.838, 17.278], [2.889, 3.525, 24.487], [1.138, 2.23, 24.114], [1.252, 6.931, 16.396], [9.357, 7.826, 17.483], [7.811, 10.358, 18.921], [1.486, 8.529, 19.648], [8.986, 5.538, 15.766], [2.99, 0.538, 14.819], [8.115, 1.67, 20.48], [4.754, 2.166, 14.625], [1.536, 7.418, 14.237], [8.317, 9.346, 12.398], [5.453, 9.089, 19.273], [7.285, 6.963, 17.177], [6.96, 0.974, 17.261], [5.543, 0.592, 15.657], [4.399, 9.239, 15.813], [5.156, 0.81, 18.652], [1.074, 6.125, 18.952], [3.376, 8.479, 13.925], [4.73, 7.63, 12.586], [3.931, 7.003, 16.341], [1.201, 2.047, 15.949], [6.614, 3.513, 13.437]]}, "structure_after_r2SCAN": {"cell_angstrom": [10.5, 10.5, 30.0], "elements": "O Si Si O O Si Si O O Si O O Si O O O O O Si O O O O O O O O O Si O O Si O O O Si Si O O O Si O O O Si O O Si O O Si Si Si O Si O O O O Si O O Si Si Si O Si Si O O O O Hf Hf O Hf Hf O O O Hf Hf O O O O O O O O O O Hf O O O Hf Hf Hf O O O O O O Hf O Hf O O O O O O O O O Hf Hf Hf O O O Hf O O O Hf O O Hf Hf Hf O O Hf O O Hf O O Hf O Hf O O O O O O Ce Ce Dy O Dy Dy Ce O Dy O O O Ce O O O", "tags": "1000101111101001001100001010101011101111000010000101110001101010001001101211121122121222121222211212211122211212112222212111111212112122221111221111111111111111111111", "positions_angstrom": [[10.29, 9.976, 10.642], [2.773, 7.508, 6.345], [5.548, 6.995, 7.149], [3.584, 1.217, 8.09], [2.752, 6.369, 13.036], [3.217, 6.475, 8.855], [10.412, 6.595, 10.277], [4.646, 3.084, 12.418], [4.662, 10.29, 10.066], [6.116, 10.03, 10.792], [9.331, 3.023, 14.482], [2.497, 7.604, 7.944], [3.072, 2.811, 11.937], [8.548, 8.969, 6.187], [0.393, 4.509, 6.923], [0.382, 8.534, 12.899], [6.854, 7.806, 7.661], [10.115, 5.268, 9.286], [4.029, 1.217, 9.655], [5.325, 5.711, 12.678], [9.142, 8.653, 8.757], [6.147, 5.694, 6.387], [2.276, 0.732, 5.957], [8.913, 0.657, 7.724], [0.756, 5.877, 11.445], [10.33, 0.14, 5.579], [2.287, 2.477, 13.296], [8.212, 4.478, 7.63], [1.857, 1.554, 14.618], [4.796, 1.503, 5.807], [9.423, 1.207, 16.344], [2.027, 4.667, 6.877], [3.134, 6.626, 10.467], [0.43, 0.832, 14.17], [5.229, 2.216, 10.012], [0.05, 9.358, 9.177], [6.294, 3.31, 9.595], [2.918, 1.672, 10.774], [6.284, 0.339, 12.237], [10.048, 7.97, 20.604], [6.69, 4.342, 7.088], [7.545, 0.778, 5.463], [4.416, 7.71, 6.192], [2.776, 3.269, 6.467], [7.313, 10.093, 13.322], [5.593, 3.934, 8.23], [2.401, 5.958, 5.909], [9.656, 5.201, 7.739], [9.346, 6.672, 7.128], [8.153, 0.675, 14.188], [8.824, 0.057, 6.192], [5.842, 4.259, 12.314], [9.769, 8.813, 11.801], [0.742, 7.846, 9.619], [1.202, 10.078, 6.285], [2.55, 5.073, 8.365], [4.798, 6.534, 8.509], [9.254, 7.393, 11.094], [6.439, 4.337, 10.814], [6.364, 1.635, 6.22], [7.784, 2.605, 9.455], [6.475, 1.238, 7.803], [9.501, 1.447, 14.727], [3.366, 1.736, 6.574], [7.773, 1.135, 8.786], [0.888, 9.844, 7.875], [2.337, 5.76, 11.617], [8.456, 7.984, 7.453], [6.737, 3.186, 5.975], [2.667, 4.216, 11.308], [7.368, 10.508, 9.862], [1.851, 8.677, 5.691], [5.037, 5.428, 16.594], [5.087, 2.531, 24.201], [6.37, 9.037, 14.114], [5.157, 1.855, 20.579], [2.321, 4.329, 19.374], [3.336, 1.383, 24.625], [3.551, 0.482, 20.883], [3.72, 9.462, 17.831], [3.334, 10.449, 23.097], [6.839, 10.447, 23.096], [0.561, 10.701, 18.34], [5.086, 3.784, 22.619], [6.851, 2.959, 20.44], [6.838, 9.074, 24.566], [10.337, 9.074, 24.577], [8.597, 9.036, 22.614], [3.064, 5.599, 20.918], [3.334, 6.636, 24.626], [6.69, 0.377, 21.032], [5.086, 1.06, 22.81], [10.334, 5.194, 23.102], [8.586, 6.312, 22.806], [6.837, 1.382, 24.624], [0.872, 4.201, 17.842], [8.626, 6.447, 20.442], [5.086, 7.782, 24.198], [7.972, 4.405, 15.092], [1.578, 9.036, 22.614], [8.589, 3.786, 22.617], [1.686, 2.304, 19.362], [6.023, 8.468, 11.151], [9.091, 2.547, 18.578], [1.585, 1.063, 22.808], [3.333, 5.195, 23.104], [5.085, 6.309, 22.811], [1.72, 0.338, 20.038], [6.213, 5.618, 18.224], [6.838, 3.824, 24.572], [6.567, 9.183, 17.27], [8.588, 1.063, 22.805], [10.39, 10.723, 20.9], [4.127, 4.023, 15.484], [1.585, 3.785, 22.622], [3.332, 9.075, 24.565], [6.836, 6.634, 24.624], [8.588, 2.53, 24.199], [6.836, 5.196, 23.101], [5.112, 5.531, 19.91], [5.087, 9.034, 22.614], [7.74, 8.038, 19.483], [3.616, 5.318, 18.158], [0.376, 2.17, 17.658], [9.01, 5.812, 18.642], [6.829, 5.638, 20.977], [10.452, 5.522, 21.032], [8.588, 7.782, 24.197], [4.586, 7.448, 19.517], [10.332, 3.822, 24.575], [9.663, 9.27, 19.093], [1.359, 7.161, 20.866], [1.583, 7.783, 24.198], [6.685, 5.97, 15.539], [10.333, 6.63, 24.626], [10.336, 10.444, 23.099], [10.336, 1.379, 24.626], [1.584, 6.31, 22.81], [3.056, 7.635, 18.086], [4.202, 3.542, 19.876], [6.835, 3.271, 16.234], [10.616, 6.054, 17.392], [3.336, 3.825, 24.577], [1.585, 2.529, 24.204], [1.618, 7.162, 16.5], [9.725, 8.078, 17.536], [8.212, 10.62, 18.991], [1.909, 8.788, 19.718], [9.353, 5.671, 15.886], [3.263, 0.78, 14.908], [8.53, 1.884, 20.577], [5.005, 2.39, 14.752], [1.669, 7.704, 14.356], [8.415, 9.379, 12.419], [5.87, 9.35, 19.368], [7.654, 7.205, 17.279], [7.322, 1.26, 17.364], [5.864, 0.848, 15.757], [4.732, 9.475, 15.926], [5.58, 1.099, 18.763], [1.494, 6.372, 19.035], [3.555, 8.676, 14.104], [4.893, 7.744, 12.809], [4.358, 7.257, 16.446], [1.461, 2.322, 15.97], [6.819, 3.761, 13.486]]}, "notes_on_the_results": {"known_limit": "Where our DFT code holds a lanthanide's 4f shell in the core, it uses pslibrary's PAW files with an added f projector. That projector was set by agreement with VASP, so a repeat in VASP isn't wholly independent. "}, "run_times": ["melt and quench of 2 cells with the learned potential PET-MAD, 64 runs (166 atoms): 2,069 to 6,482 s each on 4 vCPUs (AMD EPYC, Intel Xeon).", "r²SCAN relaxation in our DFT code, 128 runs (166 atoms): 449 to 12,205 s each on 16 vCPUs (AMD EPYC, Intel Xeon).", "HSE06 single point in our DFT code, 3 runs (166 atoms): 586 to 864 s each on 16 vCPUs (AMD EPYC, Intel Xeon)."]}